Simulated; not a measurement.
{"formula": "MgTi4S8", "space_group": "C2/m", "property": "plasma frequency and Fermi velocity", "method": {"name": "r²SCAN", "program": "The DFT code and BoltzTraP2 26.3.1", "known_error": "In our tests on 28 metals, its plasma frequencies missed the measured ones by 13% in the median and were mostly too high, most of all in the magnets Fe and FeSn, at 1.7 and 2.6 times the measured."}, "notes": ["BoltzTraP2 interpolated the bands from 632 irreducible k-points. The sums over the Fermi surface are at 300 K, without spin–orbit coupling. The plasma frequency is Drude's, unscreened. All electrons are taken to have one mean free path λ, which isn't calculated. Correlations that make electrons heavier are left out."], "caution": "The crystal's structure or ground state is in some doubt; see the notes after the results.", "values": {"plasma_frequency_eV": 2.76, "rms_fermi_velocity_1e5_m_per_s": 3.45, "resistivity_times_mean_free_path_1e-16_ohm_m2": 23.2, "lowest_plasma_frequency_eV": 0.87, "highest_plasma_frequency_eV": 3.4, "resistivity_times_mean_free_path_along_best_axis_1e-16_ohm_m2": 15.3, "resistivity_times_mean_free_path_along_worst_axis_1e-16_ohm_m2": 214}, "structure": {"cell": {"a": 11.857, "b": 6.86, "c": 8.494, "beta": 133.52}, "sites": [["Mg", "2a", 0, 0, 0], ["Ti", "4h", 0, 0.2591, 0.5], ["Ti", "4i", 0.2607, 0, 0.515], ["S", "4i", 0.0261, 0, 0.7237], ["S", "4i", 0.4647, 0, 0.2629], ["S", "8j", 0.2173, 0.247, 0.2649]], "relaxed_in": "r²SCAN", "starting_structure": "a calculated one from the Alexandria database"}, "ground_state": {"method": "r²SCAN", "program": "dft", "energy_above_hull_meV_per_atom": 2, "magnetic_order": "none"}, "notes_on_the_results": {"notes": ["The plasma frequency is 3.40 eV along a, 3.23 along b and 0.87 normal to the ab plane, with a root mean square of 2.76. On their own k-mesh, these sums have 0.47 states per eV and atom at the Fermi level.", "The resistivity times λ is 15.3 × 10⁻¹⁶ Ω m² along a, 16.9 along b and 214 normal to the ab plane, with a harmonic mean of 23.2.", "The remaining notes are on the crystal's structure and ground state.", "Learned potentials relaxed some other structures of this formula and put them higher, and DFT didn't calculate them, so one may still be lower."]}, "run_times": {"this_property": ["r²SCAN single point with band energies, 5 runs (13 atoms, 192 k-points): from 12 s (bands at 95 k-points) to 22 s (bands at 632 k-points) on 16 vCPUs (AMD EPYC), summing to 92 s.", "BoltzTraP2, band interpolation and Boltzmann transport, 3 runs (13 atoms, 6 bands): from 3 s (95 irreducible k-points) to 5 s (632 irreducible k-points) on 4 vCPUs (AMD EPYC), summing to 11 s.", "Together these used 25 vCPU-minutes."]}}